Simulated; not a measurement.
{"formula": "Ca2TaWO6", "space_group": "R3", "property": "a calculation that gave no result", "of": {"calculation": "magnetocrystalline anisotropy", "settings": {"functional": "r2SCAN", "self-consistent": false}}, "method": {"name": "magnetocrystalline anisotropy, for the crystal as relaxed in r²SCAN+U (U = 3 eV on W)", "program": "dft"}, "notes": ["The remaining notes are on the crystal's structure and ground state.", "The gap in r²SCAN+U may be too narrow, but a U on Mo or W can also open a gap in a crystal that is really a metal.", "The magnetic orders were compared without spin–orbit coupling, which is strong on W, and can change which is lowest.", "r²SCAN+U can choose the wrong magnetic order, or give one to a crystal that really has none."], "caution": "The crystal's structure or ground state is in some doubt; see the notes after the results.", "structure": {"cell": {"a": 5.61, "c": 13.734}, "sites": [["Ca", "3a", 0, 0, 0], ["Ca", "3a", 0, 0, 0.4978], ["Ta", "3a", 0, 0, 0.2313], ["W", "3a", 0, 0, 0.7311], ["O", "9b", 0.0062, 0.4143, 0.9744], ["O", "9b", 0.0861, 0.7305, 0.8102]], "relaxed_in": "r²SCAN+U (U = 3 eV on W)", "starting_structure": "a calculated one from the Alexandria database"}, "ground_state": {"method": "r²SCAN+U", "program": "dft", "energy_above_hull_meV_per_atom": 92, "magnetic_order": "antiferromagnetic"}, "notes_on_the_results": {"notes": ["The anisotropy is not settled, since the spins' response to spin–orbit coupling could not be solved in second variation. Self-consistent runs, which don't need that response, weren't made.", "The remaining notes are on the crystal's structure and ground state.", "Another structure of this formula, one from the Materials Project in space group P2_1/c, lies 26 meV per atom below the crystal.", "The lowest calculated mixture of competing phases rests on the fitted energy of W, with which that metal's compounds are usually off by 0.1 eV for each of its atoms, and seldom by over 0.3. Alloys and other metal-rich compounds of W are left out in r²SCAN+U, and one of them might lower the mixture."]}, "run_times": {"this_calculation": ["r²SCAN single point with force-theorem magnetic anisotropy, stopped by an error (20 atoms, 32 k-points, spin-polarised): 47 s on 16 vCPUs (Intel Xeon).", "r²SCAN single point (20 atoms, 32 k-points, spin-polarised): 89 s on 4 vCPUs (Intel Xeon).", "pymatgen, Ewald sums of magnetic dipoles: 1 s on 4 vCPUs (AMD EPYC).", "Together these used 19 vCPU-minutes."]}}